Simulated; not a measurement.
{"formula": "WCoIr2", "space_group": "Cmcm", "property": "magnetic moments under pressure", "method": {"name": "r²SCAN, from cells of slightly less and more volume with the shape and atoms relaxed, at 0 K", "program": "dft", "known_error": "In our tests of r²SCAN on three strongly magnetic metals, the net moment's fall with pressure was within 12% of the measured one in two of them, but three times too small in YFe₂, and in 29 crystals whose d ln m/d ln V was 1 or more, another meta-GGA found no magnetic order in half, and typically differed by a factor of two in the rest."}, "notes": ["The values leave out spin–orbit coupling.", "The remaining notes are on the crystal's structure and ground state.", "r²SCAN puts the magnetic metals Cr, Fe and Co too low in energy beside many of their compounds, so one that has been made can seem unstable, most of all where that element is among its competing phases.", "r²SCAN can give a metal moments that are too large, or that the real one lacks, and can choose the wrong order."], "structure": {"cell": {"a": 5.425, "b": 9.358, "c": 4.313}, "sites": [["W", "4c", 0, 0.1704, 0.25], ["Co", "4c", 0, 0.6652, 0.25], ["Ir", "8g", 0.2458, 0.4107, 0.25]], "relaxed_in": "r²SCAN", "starting_structure": "a calculated one from the Open Quantum Materials Database"}, "values": {"log_moment_slope_with_log_volume": 1.98, "hydrostatic_bulk_modulus_GPa": 316}, "ground_state": {"method": "r²SCAN", "program": "dft", "energy_above_hull_meV_per_atom": 25, "magnetic_order": "antiferromagnetic"}, "notes_on_the_results": {"notes": ["With 2% less and more volume (steps of 0.02 in ln V), and the shape and atoms relaxed, in the same magnetic order, the pressure changes by +6.63 and −6.02 GPa, which is a bulk modulus of 316 GPa. Each 1% of volume changes a by 0.33%, b by 0.36% and c by 0.30%.", "The integral of the spin density's size, which is 0.51 μB per atom, changes by −4.14% when squeezed and by +3.80% when stretched, so d ln m/d ln V is 1.98."]}, "run_times": {"this_property": ["r²SCAN relaxation in a fixed cell, 6 runs (16 atoms, 392 k-points, spin-polarised): from 30 s (2 steps) to 54 s (4 steps) on 16 vCPUs, summing to 3.9 min."]}}